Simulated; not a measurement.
{"formula": "TaCl3", "space_group": "C2/m", "property": "a calculation that gave no result", "of": "relaxed structure and ground state", "method": {"name": "HSE06", "program": "VASP 6.6.1", "in_general": "The crystal is relaxed with density functional theory in VASP, a plane-wave PAW code, using HSE06, a hybrid functional with a quarter of exact exchange at short range, with spin. DFT starts from a learned potential's guess (PET-MAD or PET-OMat) where that lies near the starting structure, and from the starting structure too where the guess goes far. A few collinear magnetic orders are tried wherever a moment survives, and the relaxation keeps the starting symmetry unless such an order lowers it. All this is at 0 K, for perfectly ordered crystals, without zero-point energy, spin–orbit coupling, a Hubbard U or long-range dispersion forces. VASP gives the energies, forces and stresses, and our own optimiser moves the atoms and the cell, with the stress corrected for the finite cutoff.", "caveats": ["We have no measured structure of TaCl₃. This layered one is hypothetical, and may not be the solid that was measured."]}, "notes": ["Its times may leave out other runs that it had begun."], "structure": {"relaxed_in": null, "starting_structure": "a calculated one from the Alexandria database", "before_relaxation": {"space_group": "C2/m", "cell": {"a": 6.27, "b": 9.908, "c": 7.111, "beta": 105.27}, "sites": [["Ta", "4g", 0, 0.1333, 0], ["Cl", "4i", 0.2424, 0, 0.2536], ["Cl", "8j", 0.2338, 0.3306, 0.1957]]}}, "notes_on_the_results": {"notes": ["The structure did not settle into a minimum in HSE06."]}, "run_times": {"this_calculation": ["The learned potential PET-MAD, first guess at the structure, which DFT may not use (8 atoms): 10 s on 4 vCPUs (AMD EPYC).", "VASP, r²SCAN single point, 6 runs (8 atoms): from 43 s (48 k-points, light settings) to 2.5 min (128 k-points) on 4 vCPUs (AMD EPYC), summing to 10 min.", "The learned potential PET-OMat, finite-difference Hessian to precondition DFT's relaxation, 7 runs (8 atoms): 8 to 11 s each on 4 vCPUs (AMD EPYC), summing to 68 s.", "VASP, r²SCAN relaxation, 2 runs (8 atoms): 2.7 min (60 k-points, 5 steps) and 2.9 min (100 k-points, 3 steps) on 16 vCPUs.", "VASP, r²SCAN relaxation, 2 runs (8 atoms, 24 k-points): 2.5 min (3 steps) and 6.3 min (7 steps) on 4 vCPUs (AMD EPYC).", "VASP, HSE06 single point, 2 runs (8 atoms, 18 k-points): 4.8 min and 8.6 min (spin-polarised) on 16 vCPUs (AMD EPYC).", "VASP, HSE06 relaxation, 2 runs (8 atoms, 18 k-points): 67 min (12 steps) and 4.0 h (cell with vacuum, 22 steps) on 16 vCPUs (Intel Xeon).", "VASP, HSE06 relaxation, unconverged (8 atoms, 18 k-points, 26 steps): 4.6 h on 16 vCPUs (Intel Xeon).", "Together these used 163 vCPU-hours."]}}